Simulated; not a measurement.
{"material": "amorphous P₀.₉Mg₀.₁O₂.₃₅ on GaN", "family": "amorphous insulators on GaN and silicon carbide", "design": {"channel": "GaN", "host": "P", "guest": "Mg", "share": 0.1, "nitrogen": 0}, "what": "one periodic stack of amorphous P₀.₉Mg₀.₁O₂.₃₅ and GaN(0001), with two interfaces", "formula": "Ga120Mg3H18N120O87P30", "method": "Quenched from the melt with the learned potential PET-MAD, and partly relaxed in r²SCAN with the channel's inner planes held. The barriers use this stack's line-up, HSE06 edges for the channel, and dielectric-dependent PBE0 edges for the vibrating glass. The channel is two mirrored halves, whose backs are capped with hydrogen and face each other across a gap.", "check_against_measurements": {"summary": "Barriers for holes were compared with 18 photoemission values from three groups, mostly of simple oxides on GaN. A change of insulator within one group's values was 0.63 eV off, against 1.03 eV for predicting no change, but among the metal oxides alone it was hardly better than predicting no change. Barriers for electrons failed the same check (1.6 eV off, no better than no change), and oxynitrides, the interface's own dipole and the other properties are unchecked.", "properties": {"barrier for holes": {"bar": "missed, with an error in a change of 0.63 eV, where 0.5 was allowed and predicting no change gives 1.03", "least_change_taken_as_resolved": "0.65 eV"}}, "failed": {"barrier for electrons": "an error in a change of 1.63 eV, against a bar of 0.50 and 1.60 for predicting no change"}}, "known_limit": "Against 12 measured cases on GaN and SiC, ten of this method's conduction edges were within about 0.8 eV, as often high as low. MgO's was about 3 eV too low, and that of an oxide of Al and Ti 1.5 eV too high. So a change in the barrier for electrons between insulators was no better than predicting none.", "caveats": ["By our own rule, a cell is partly crystallised if its cations' strongest Bragg peak is over half a perfect crystal's. Glassy ones have 0.15 to 0.4 of it, and some lie between.", "The hybrid's gaps of these glasses can miss those of real films by about 2 eV either way. Silica's is 9.9 eV against a measured 8.9 (Afanas'ev and Stesmans, 2000), and MgO's barriers on GaN are 2.3 eV for holes and 0.1 for electrons, against a measured 1.2 and 2.8 (Supardan and colleagues, 2019)."], "quench_ps": 13.8, "partly_crystallised": false, "strongest_bragg_peak_of_the_cations": 0.223, "barriers_ev": {"electrons": null, "holes": null}, "r2scan_gap_at_one_k_point_ev": 0.05, "largest_force_left_ev_angstrom": 0.132, "structure_from_learned_potential": {"lattice_angstrom": [[9.567, 5.524, 0.0], [-9.567, 5.524, 0.0], [0.0, 0.0, 50.956]], "sites_fractional": [["Ga", 0.0089, 0.506, 0.5517], ["Ga", 0.174, 0.8315, 0.5521], ["Ga", 0.9986, 0.0001, 0.5507], ["Ga", 0.1698, 0.3331, 0.5499], ["Ga", 0.3346, 0.6672, 0.548], ["Ga", 0.3273, 0.1578, 0.5502], ["Ga", 0.5014, 0.4996, 0.5506], ["Ga", 0.6643, 0.835, 0.5491], ["Ga", 0.5026, 0.0053, 0.5495], ["Ga", 0.6689, 0.3353, 0.551], ["Ga", 0.8357, 0.6684, 0.5503], ["Ga", 0.8373, 0.168, 0.5496], ["N", 0.1681, 0.6672, 0.5363], ["N", 0.3339, 0.9972, 0.5372], ["N", 0.1642, 0.1642, 0.5376], ["N", 0.3368, 0.4984, 0.538], ["N", 0.5002, 0.8376, 0.5372], ["N", 0.4968, 0.3285, 0.5392], ["N", 0.6671, 0.6684, 0.5381], ["N", 0.8326, 0.9995, 0.5374], ["N", 0.6732, 0.1721, 0.5381], ["N", 0.8381, 0.5016, 0.5387], ["N", 0.0048, 0.8349, 0.5401], ["N", 0.004, 0.3362, 0.5388], ["Ga", 0.1661, 0.6668, 0.4991], ["Ga", 0.3328, 0.9988, 0.4994], ["Ga", 0.1662, 0.1661, 0.4994], ["Ga", 0.3339, 0.4995, 0.4994], ["Ga", 0.4999, 0.8343, 0.4991], ["Ga", 0.4993, 0.3322, 0.5], ["Ga", 0.6667, 0.6669, 0.4995], ["Ga", 0.8334, 0.0, 0.4992], ["Ga", 0.6677, 0.1677, 0.4995], ["Ga", 0.8347, 0.5001, 0.5], ["Ga", 0.0015, 0.8337, 0.5004], ["Ga", 0.0008, 0.3346, 0.4999], ["N", 0.0, 0.5, 0.4871], ["N", 0.1667, 0.8333, 0.4871], ["N", 0.0, 0.0, 0.4871], ["N", 0.1667, 0.3333, 0.4871], ["N", 0.3333, 0.6667, 0.4871], ["N", 0.3333, 0.1667, 0.4871], ["N", 0.5, 0.5, 0.4871], ["N", 0.6667, 0.8333, 0.4871], ["N", 0.5, 0.0, 0.4871], ["N", 0.6667, 0.3333, 0.4871], ["N", 0.8333, 0.6667, 0.4871], ["N", 0.8333, 0.1667, 0.4871], ["Ga", 0.0, 0.5, 0.4487], ["Ga", 0.1667, 0.8333, 0.4487], ["Ga", 0.0, 0.0, 0.4487], ["Ga", 0.1667, 0.3333, 0.4487], ["Ga", 0.3333, 0.6667, 0.4487], ["Ga", 0.3333, 0.1667, 0.4487], ["Ga", 0.5, 0.5, 0.4487], ["Ga", 0.6667, 0.8333, 0.4487], ["Ga", 0.5, 0.0, 0.4487], ["Ga", 0.6667, 0.3333, 0.4487], ["Ga", 0.8333, 0.6667, 0.4487], ["Ga", 0.8333, 0.1667, 0.4487], ["N", 0.1667, 0.6667, 0.4361], ["N", 0.3333, 1.0, 0.4361], ["N", 0.1667, 0.1667, 0.4361], ["N", 0.3333, 0.5, 0.4361], ["N", 0.5, 0.8333, 0.4361], ["N", 0.5, 0.3333, 0.4361], ["N", 0.6667, 0.6667, 0.4361], ["N", 0.8333, 1.0, 0.4361], ["N", 0.6667, 0.1667, 0.4361], ["N", 0.8333, 0.5, 0.4361], ["N", 0.0, 0.8333, 0.4361], ["N", 1.0, 0.3333, 0.4361], ["Ga", 0.1667, 0.6667, 0.3977], ["Ga", 0.3333, 1.0, 0.3977], ["Ga", 0.1667, 0.1667, 0.3977], ["Ga", 0.3333, 0.5, 0.3977], ["Ga", 0.5, 0.8333, 0.3977], ["Ga", 0.5, 0.3333, 0.3977], ["Ga", 0.6667, 0.6667, 0.3977], ["Ga", 0.8333, 1.0, 0.3977], ["Ga", 0.6667, 0.1667, 0.3977], ["Ga", 0.8333, 0.5, 0.3977], ["Ga", 0.0, 0.8333, 0.3977], ["Ga", 1.0, 0.3333, 0.3977], ["N", 0.0, 0.5, 0.3852], ["N", 0.1667, 0.8333, 0.3852], ["N", 0.0, 0.0, 0.3852], ["N", 0.1667, 0.3333, 0.3852], ["N", 0.3333, 0.6667, 0.3852], ["N", 0.3333, 0.1667, 0.3852], ["N", 0.5, 0.5, 0.3852], ["N", 0.6667, 0.8333, 0.3852], ["N", 0.5, 0.0, 0.3852], ["N", 0.6667, 0.3333, 0.3852], ["N", 0.8333, 0.6667, 0.3852], ["N", 0.8333, 0.1667, 0.3852], ["Ga", 0.0, 0.5, 0.3467], ["Ga", 0.1667, 0.8333, 0.3467], ["Ga", 0.0, 0.0, 0.3467], ["Ga", 0.1667, 0.3333, 0.3467], ["Ga", 0.3333, 0.6667, 0.3467], ["Ga", 0.3333, 0.1667, 0.3467], ["Ga", 0.5, 0.5, 0.3467], ["Ga", 0.6667, 0.8333, 0.3467], ["Ga", 0.5, 0.0, 0.3467], ["Ga", 0.6667, 0.3333, 0.3467], ["Ga", 0.8333, 0.6667, 0.3467], ["Ga", 0.8333, 0.1667, 0.3467], ["N", 0.1667, 0.6667, 0.3342], ["N", 0.3333, 1.0, 0.3342], ["N", 0.1667, 0.1667, 0.3342], ["N", 0.3333, 0.5, 0.3342], ["N", 0.5, 0.8333, 0.3342], ["N", 0.5, 0.3333, 0.3342], ["N", 0.6667, 0.6667, 0.3342], ["N", 0.8333, 1.0, 0.3342], ["N", 0.6667, 0.1667, 0.3342], ["N", 0.8333, 0.5, 0.3342], ["N", 0.0, 0.8333, 0.3342], ["N", 1.0, 0.3333, 0.3342], ["H", 0.3333, 1.0, 0.3142], ["H", 0.1667, 0.1667, 0.3142], ["H", 0.3333, 0.5, 0.3142], ["H", 0.5, 0.8333, 0.3142], ["H", 0.6667, 0.6667, 0.3142], ["H", 0.6667, 0.1667, 0.3142], ["H", 0.8333, 0.5, 0.3142], ["H", 0.0, 0.8333, 0.3142], ["H", 1.0, 0.3333, 0.3142], ["Ga", 0.0032, 0.4969, 0.0001], ["Ga", 0.1674, 0.8305, 0.0019], ["Ga", 0.0026, 0.9957, 0.0007], ["Ga", 0.1691, 0.3321, 0.0035], ["Ga", 0.3346, 0.6641, 0.0002], ["Ga", 0.3372, 0.1667, 0.0012], ["Ga", 0.5009, 0.4964, 0.0016], ["Ga", 0.668, 0.8312, 0.0011], ["Ga", 0.502, 0.9974, 0.9994], ["Ga", 0.6666, 0.3312, 0.0013], ["Ga", 0.839, 0.6679, 0.0001], ["Ga", 0.8316, 0.1608, 0.0], ["N", 0.1681, 0.6637, 0.0128], ["N", 0.3366, 0.9985, 0.0119], ["N", 0.1685, 0.1637, 0.0125], ["N", 0.3381, 0.5014, 0.0138], ["N", 0.499, 0.8301, 0.0126], ["N", 0.5019, 0.3319, 0.0144], ["N", 0.6698, 0.6649, 0.0117], ["N", 0.8369, 0.9976, 0.0127], ["N", 0.6667, 0.1646, 0.0125], ["N", 0.8366, 0.4986, 0.0113], ["N", 0.0018, 0.8312, 0.0143], ["N", 0.9967, 0.3274, 0.0128], ["Ga", 0.167, 0.6661, 0.0512], ["Ga", 0.3344, 0.9999, 0.0509], ["Ga", 0.1668, 0.1656, 0.0513], ["Ga", 0.3348, 0.5013, 0.0517], ["Ga", 0.4994, 0.8328, 0.051], ["Ga", 0.5003, 0.3332, 0.0519], ["Ga", 0.6675, 0.6666, 0.0509], ["Ga", 0.8342, 0.0001, 0.0511], ["Ga", 0.6665, 0.1662, 0.0509], ["Ga", 0.8341, 0.5002, 0.0507], ["Ga", 1.0, 0.8331, 0.0518], ["Ga", 0.9986, 0.3323, 0.0513], ["N", 0.0, 0.5, 0.0635], ["N", 0.1667, 0.8333, 0.0635], ["N", 0.0, 0.0, 0.0635], ["N", 0.1667, 0.3333, 0.0635], ["N", 0.3333, 0.6667, 0.0635], ["N", 0.3333, 0.1667, 0.0635], ["N", 0.5, 0.5, 0.0635], ["N", 0.6667, 0.8333, 0.0635], ["N", 0.5, 0.0, 0.0635], ["N", 0.6667, 0.3333, 0.0635], ["N", 0.8333, 0.6667, 0.0635], ["N", 0.8333, 0.1667, 0.0635], ["Ga", 0.0, 0.5, 0.1019], ["Ga", 0.1667, 0.8333, 0.1019], ["Ga", 0.0, 0.0, 0.1019], ["Ga", 0.1667, 0.3333, 0.1019], ["Ga", 0.3333, 0.6667, 0.1019], ["Ga", 0.3333, 0.1667, 0.1019], ["Ga", 0.5, 0.5, 0.1019], ["Ga", 0.6667, 0.8333, 0.1019], ["Ga", 0.5, 0.0, 0.1019], ["Ga", 0.6667, 0.3333, 0.1019], ["Ga", 0.8333, 0.6667, 0.1019], ["Ga", 0.8333, 0.1667, 0.1019], ["N", 0.1667, 0.6667, 0.1145], ["N", 0.3333, 1.0, 0.1145], ["N", 0.1667, 0.1667, 0.1145], ["N", 0.3333, 0.5, 0.1145], ["N", 0.5, 0.8333, 0.1145], ["N", 0.5, 0.3333, 0.1145], ["N", 0.6667, 0.6667, 0.1145], ["N", 0.8333, 1.0, 0.1145], ["N", 0.6667, 0.1667, 0.1145], ["N", 0.8333, 0.5, 0.1145], ["N", 0.0, 0.8333, 0.1145], ["N", 1.0, 0.3333, 0.1145], ["Ga", 0.1667, 0.6667, 0.1529], ["Ga", 0.3333, 1.0, 0.1529], ["Ga", 0.1667, 0.1667, 0.1529], ["Ga", 0.3333, 0.5, 0.1529], ["Ga", 0.5, 0.8333, 0.1529], ["Ga", 0.5, 0.3333, 0.1529], ["Ga", 0.6667, 0.6667, 0.1529], ["Ga", 0.8333, 1.0, 0.1529], ["Ga", 0.6667, 0.1667, 0.1529], ["Ga", 0.8333, 0.5, 0.1529], ["Ga", 0.0, 0.8333, 0.1529], ["Ga", 1.0, 0.3333, 0.1529], ["N", 0.0, 0.5, 0.1655], ["N", 0.1667, 0.8333, 0.1655], ["N", 0.0, 0.0, 0.1655], ["N", 0.1667, 0.3333, 0.1655], ["N", 0.3333, 0.6667, 0.1655], ["N", 0.3333, 0.1667, 0.1655], ["N", 0.5, 0.5, 0.1655], ["N", 0.6667, 0.8333, 0.1655], ["N", 0.5, 0.0, 0.1655], ["N", 0.6667, 0.3333, 0.1655], ["N", 0.8333, 0.6667, 0.1655], ["N", 0.8333, 0.1667, 0.1655], ["Ga", 0.0, 0.5, 0.2039], ["Ga", 0.1667, 0.8333, 0.2039], ["Ga", 0.0, 0.0, 0.2039], ["Ga", 0.1667, 0.3333, 0.2039], ["Ga", 0.3333, 0.6667, 0.2039], ["Ga", 0.3333, 0.1667, 0.2039], ["Ga", 0.5, 0.5, 0.2039], ["Ga", 0.6667, 0.8333, 0.2039], ["Ga", 0.5, 0.0, 0.2039], ["Ga", 0.6667, 0.3333, 0.2039], ["Ga", 0.8333, 0.6667, 0.2039], ["Ga", 0.8333, 0.1667, 0.2039], ["N", 0.1667, 0.6667, 0.2164], ["N", 0.3333, 1.0, 0.2164], ["N", 0.1667, 0.1667, 0.2164], ["N", 0.3333, 0.5, 0.2164], ["N", 0.5, 0.8333, 0.2164], ["N", 0.5, 0.3333, 0.2164], ["N", 0.6667, 0.6667, 0.2164], ["N", 0.8333, 1.0, 0.2164], ["N", 0.6667, 0.1667, 0.2164], ["N", 0.8333, 0.5, 0.2164], ["N", 0.0, 0.8333, 0.2164], ["N", 1.0, 0.3333, 0.2164], ["H", 0.3333, 1.0, 0.2365], ["H", 0.1667, 0.1667, 0.2365], ["H", 0.3333, 0.5, 0.2365], ["H", 0.5, 0.8333, 0.2365], ["H", 0.6667, 0.6667, 0.2365], ["H", 0.6667, 0.1667, 0.2365], ["H", 0.8333, 0.5, 0.2365], ["H", 0.0, 0.8333, 0.2365], ["H", 1.0, 0.3333, 0.2365], ["O", 0.0599, 0.4491, 0.6753], ["P", 0.5296, 0.0871, 0.6128], ["P", 0.7422, 0.9151, 0.9054], ["O", 0.6326, 0.8211, 0.8841], ["P", 0.2424, 0.0558, 0.6126], ["O", 0.2524, 0.0732, 0.5826], ["O", 0.9608, 0.9802, 0.7327], ["O", 0.8506, 0.0535, 0.8901], ["O", 0.5009, 0.1557, 0.8201], ["O", 0.8705, 0.4931, 0.6903], ["O", 0.0209, 0.1721, 0.622], ["P", 0.1999, 0.661, 0.5972], ["O", 0.0383, 0.4838, 0.964], ["O", 0.1939, 0.0303, 0.7094], ["P", 0.0437, 0.9123, 0.7249], ["Mg", 0.5967, 0.3235, 0.7472], ["P", 0.5426, 0.0282, 0.7296], ["O", 0.6847, 0.522, 0.6266], ["O", 0.0596, 0.5335, 0.587], ["O", 0.4938, 0.9675, 0.8385], ["O", 0.1869, 0.3039, 0.5854], ["O", 0.0223, 0.0988, 0.8506], ["O", 0.3269, 0.6244, 0.6776], ["O", 0.0302, 0.8045, 0.8759], ["O", 0.7288, 0.6116, 0.674], ["P", 0.5062, 0.3339, 0.9562], ["O", 0.381, 0.0599, 0.6229], ["O", 0.301, 0.6312, 0.963], ["O", 0.6109, 0.1779, 0.7215], ["O", 0.6215, 0.3787, 0.6687], ["O", 0.9743, 0.7742, 0.7127], ["O", 0.1239, 0.6759, 0.6815], ["O", 0.6043, 0.4848, 0.7674], ["P", 0.6127, 0.5019, 0.6538], ["O", 0.2676, 0.2903, 0.9221], ["O", 0.1854, 0.5583, 0.7206], ["O", 0.6789, 0.0887, 0.8035], ["O", 0.5203, 0.6829, 0.8422], ["O", 0.6436, 0.2016, 0.6268], ["O", 0.6369, 0.6574, 0.8029], ["P", 0.6179, 0.8727, 0.6135], ["O", 0.1925, 0.3734, 0.9685], ["O", 0.5045, 0.4656, 0.9654], ["P", 0.9965, 0.5454, 0.6681], ["P", 0.2903, 0.0373, 0.7332], ["O", 0.0212, 0.9676, 0.965], ["O", 0.1165, 0.9447, 0.6244], ["O", 0.3852, 0.1754, 0.7451], ["O", 0.3725, 0.2276, 0.8851], ["P", 0.1235, 0.289, 0.9198], ["O", 0.5451, 0.0275, 0.7618], ["O", 0.8012, 0.6502, 0.5865], ["O", 0.1664, 0.45, 0.9255], ["P", 0.0021, 0.1068, 0.8782], ["O", 0.7776, 0.9842, 0.6223], ["O", 0.2488, 0.9821, 0.903], ["O", 0.7992, 0.0995, 0.762], ["P", 0.9002, 0.0774, 0.6026], ["O", 0.8477, 0.6693, 0.7798], ["O", 0.7397, 0.7252, 0.849], ["O", 0.7855, 0.1171, 0.9645], ["O", 0.322, 0.0329, 0.8568], ["P", 0.0839, 0.9015, 0.8974], ["O", 0.6591, 0.8523, 0.9653], ["Mg", 0.7655, 0.9319, 0.7409], ["P", 0.7287, 0.4864, 0.6909], ["O", 0.0125, 0.1862, 0.9362], ["O", 0.6784, 0.3859, 0.5866], ["O", 0.7227, 0.2128, 0.8485], ["O", 0.9444, 0.991, 0.5865], ["O", 0.3235, 0.6526, 0.5836], ["O", 0.6676, 0.4616, 0.7171], ["O", 0.146, 0.8289, 0.9658], ["P", 0.6977, 0.137, 0.7731], ["O", 0.7154, 0.2797, 0.7719], ["O", 0.9394, 0.5491, 0.6427], ["O", 0.5248, 0.9817, 0.9629], ["O", 0.5069, 0.0961, 0.8947], ["O", 0.3751, 0.1998, 0.9653], ["O", 0.8023, 0.8459, 0.9202], ["P", 0.1829, 0.2842, 0.6149], ["O", 0.0883, 0.2652, 0.8895], ["O", 0.5212, 0.0843, 0.5827], ["O", 0.5558, 0.4604, 0.8384], ["O", 0.7238, 0.9502, 0.8413], ["P", 0.3789, 0.085, 0.885], ["O", 0.5994, 0.9374, 0.721], ["P", 0.6606, 0.8124, 0.8528], ["O", 0.4571, 0.4882, 0.894], ["P", 0.6246, 0.1209, 0.8291], ["O", 0.5618, 0.7459, 0.6298], ["O", 0.0604, 0.0323, 0.8974], ["O", 0.3743, 0.9593, 0.7253], ["P", 0.1746, 0.4893, 0.956], ["O", 0.5258, 0.9413, 0.6197], ["P", 0.6076, 0.6047, 0.8312], ["P", 0.1952, 0.5814, 0.6924], ["O", 0.6927, 0.746, 0.7575], ["O", 0.6395, 0.3355, 0.9649], ["O", 0.2291, 0.6641, 0.6258], ["P", 0.6738, 0.5148, 0.5957], ["O", 0.204, 0.7965, 0.5866], ["O", 0.2681, 0.2093, 0.6223], ["O", 0.6625, 0.973, 0.9235], ["O", 0.5076, 0.3348, 0.9254], ["Mg", 0.3632, 0.6004, 0.6418], ["P", 0.3772, 0.0053, 0.8291], ["P", 0.6592, 0.9822, 0.9545], ["O", 0.2615, 0.9159, 0.8125], ["P", 0.7017, 0.6367, 0.7739], ["O", 0.882, 0.7027, 0.9642], ["P", 0.0173, 0.8339, 0.9555], ["P", 0.4075, 0.3505, 0.9046], ["O", 0.226, 0.407, 0.6313], ["O", 0.6322, 0.8598, 0.5843], ["O", 0.0296, 0.8303, 0.9251], ["O", 0.5356, 0.5061, 0.5874], ["O", 0.8565, 0.1647, 0.5864], ["O", 0.1559, 0.931, 0.7494], ["O", 0.4785, 0.4967, 0.6532]]}, "structure_after_r2scan": {"lattice_angstrom": [[9.567, 5.524, 0.0], [-9.567, 5.524, 0.0], [0.0, 0.0, 50.956]], "sites_fractional": [["Ga", 0.0076, 0.5061, 0.5516], ["Ga", 0.1737, 0.832, 0.552], ["Ga", 0.998, 0.9999, 0.551], ["Ga", 0.1693, 0.333, 0.5501], ["Ga", 0.3332, 0.6667, 0.5482], ["Ga", 0.3272, 0.1581, 0.5503], ["Ga", 0.5009, 0.4994, 0.5507], ["Ga", 0.6633, 0.8349, 0.5494], ["Ga", 0.502, 0.0051, 0.5498], ["Ga", 0.6676, 0.3346, 0.5511], ["Ga", 0.8346, 0.6677, 0.5506], ["Ga", 0.8367, 0.1675, 0.5497], ["N", 0.1674, 0.6671, 0.5361], ["N", 0.3337, 0.9976, 0.5372], ["N", 0.1635, 0.1639, 0.5376], ["N", 0.3362, 0.4982, 0.5379], ["N", 0.4991, 0.8371, 0.5373], ["N", 0.4962, 0.3285, 0.5389], ["N", 0.6667, 0.6688, 0.5381], ["N", 0.8318, 0.999, 0.5373], ["N", 0.6728, 0.1719, 0.538], ["N", 0.8371, 0.5014, 0.5386], ["N", 0.0038, 0.8345, 0.5402], ["N", 0.0035, 0.3362, 0.5388], ["Ga", 0.1661, 0.6669, 0.4991], ["Ga", 0.3329, 0.999, 0.4995], ["Ga", 0.1661, 0.166, 0.4996], ["Ga", 0.3338, 0.4994, 0.4995], ["Ga", 0.4997, 0.8343, 0.4992], ["Ga", 0.4991, 0.3322, 0.5001], ["Ga", 0.6667, 0.6671, 0.4997], ["Ga", 0.8333, 0.9999, 0.4994], ["Ga", 0.6677, 0.1678, 0.4996], ["Ga", 0.8346, 0.5002, 0.5001], ["Ga", 0.0013, 0.8336, 0.5006], ["Ga", 0.0008, 0.3346, 0.5], ["N", 0.0, 0.5, 0.4871], ["N", 0.1667, 0.8333, 0.4871], ["N", 0.0, 0.0, 0.4871], ["N", 0.1667, 0.3333, 0.4871], ["N", 0.3333, 0.6667, 0.4871], ["N", 0.3333, 0.1667, 0.4871], ["N", 0.5, 0.5, 0.4871], ["N", 0.6667, 0.8333, 0.4871], ["N", 0.5, 0.0, 0.4871], ["N", 0.6667, 0.3333, 0.4871], ["N", 0.8333, 0.6667, 0.4871], ["N", 0.8333, 0.1667, 0.4871], ["Ga", 0.0, 0.5, 0.4487], ["Ga", 0.1667, 0.8333, 0.4487], ["Ga", 0.0, 0.0, 0.4487], ["Ga", 0.1667, 0.3333, 0.4487], ["Ga", 0.3333, 0.6667, 0.4487], ["Ga", 0.3333, 0.1667, 0.4487], ["Ga", 0.5, 0.5, 0.4487], ["Ga", 0.6667, 0.8333, 0.4487], ["Ga", 0.5, 0.0, 0.4487], ["Ga", 0.6667, 0.3333, 0.4487], ["Ga", 0.8333, 0.6667, 0.4487], ["Ga", 0.8333, 0.1667, 0.4487], ["N", 0.1667, 0.6667, 0.4361], ["N", 0.3333, 1.0, 0.4361], ["N", 0.1667, 0.1667, 0.4361], ["N", 0.3333, 0.5, 0.4361], ["N", 0.5, 0.8333, 0.4361], ["N", 0.5, 0.3333, 0.4361], ["N", 0.6667, 0.6667, 0.4361], ["N", 0.8333, 1.0, 0.4361], ["N", 0.6667, 0.1667, 0.4361], ["N", 0.8333, 0.5, 0.4361], ["N", 0.0, 0.8333, 0.4361], ["N", 1.0, 0.3333, 0.4361], ["Ga", 0.1667, 0.6667, 0.3977], ["Ga", 0.3333, 1.0, 0.3977], ["Ga", 0.1667, 0.1667, 0.3977], ["Ga", 0.3333, 0.5, 0.3977], ["Ga", 0.5, 0.8333, 0.3977], ["Ga", 0.5, 0.3333, 0.3977], ["Ga", 0.6667, 0.6667, 0.3977], ["Ga", 0.8333, 1.0, 0.3977], ["Ga", 0.6667, 0.1667, 0.3977], ["Ga", 0.8333, 0.5, 0.3977], ["Ga", 0.0, 0.8333, 0.3977], ["Ga", 1.0, 0.3333, 0.3977], ["N", 0.0, 0.5, 0.3852], ["N", 0.1667, 0.8333, 0.3852], ["N", 0.0, 0.0, 0.3852], ["N", 0.1667, 0.3333, 0.3852], ["N", 0.3333, 0.6667, 0.3852], ["N", 0.3333, 0.1667, 0.3852], ["N", 0.5, 0.5, 0.3852], ["N", 0.6667, 0.8333, 0.3852], ["N", 0.5, 0.0, 0.3852], ["N", 0.6667, 0.3333, 0.3852], ["N", 0.8333, 0.6667, 0.3852], ["N", 0.8333, 0.1667, 0.3852], ["Ga", 0.0, 0.5, 0.3467], ["Ga", 0.1667, 0.8333, 0.3467], ["Ga", 0.0, 0.0, 0.3467], ["Ga", 0.1667, 0.3333, 0.3467], ["Ga", 0.3333, 0.6667, 0.3467], ["Ga", 0.3333, 0.1667, 0.3467], ["Ga", 0.5, 0.5, 0.3467], ["Ga", 0.6667, 0.8333, 0.3467], ["Ga", 0.5, 0.0, 0.3467], ["Ga", 0.6667, 0.3333, 0.3467], ["Ga", 0.8333, 0.6667, 0.3467], ["Ga", 0.8333, 0.1667, 0.3467], ["N", 0.1667, 0.6667, 0.3342], ["N", 0.3333, 1.0, 0.3342], ["N", 0.1667, 0.1667, 0.3342], ["N", 0.3333, 0.5, 0.3342], ["N", 0.5, 0.8333, 0.3342], ["N", 0.5, 0.3333, 0.3342], ["N", 0.6667, 0.6667, 0.3342], ["N", 0.8333, 1.0, 0.3342], ["N", 0.6667, 0.1667, 0.3342], ["N", 0.8333, 0.5, 0.3342], ["N", 0.0, 0.8333, 0.3342], ["N", 1.0, 0.3333, 0.3342], ["H", 0.3333, 1.0, 0.3142], ["H", 0.1667, 0.1667, 0.3142], ["H", 0.3333, 0.5, 0.3142], ["H", 0.5, 0.8333, 0.3142], ["H", 0.6667, 0.6667, 0.3142], ["H", 0.6667, 0.1667, 0.3142], ["H", 0.8333, 0.5, 0.3142], ["H", 0.0, 0.8333, 0.3142], ["H", 1.0, 0.3333, 0.3142], ["Ga", 0.0014, 0.4986, 0.9999], ["Ga", 0.1649, 0.8325, 0.0008], ["Ga", 0.0001, 0.9979, 0.0007], ["Ga", 0.1675, 0.334, 0.003], ["Ga", 0.333, 0.6659, 0.9999], ["Ga", 0.3352, 0.168, 0.0012], ["Ga", 0.4992, 0.4978, 0.0012], ["Ga", 0.6664, 0.8335, 0.0003], ["Ga", 0.4998, 0.999, 0.9996], ["Ga", 0.6643, 0.3323, 0.0007], ["Ga", 0.8372, 0.6698, 0.9995], ["Ga", 0.8295, 0.1628, 1.0], ["N", 0.1666, 0.6664, 0.0124], ["N", 0.334, 0.9993, 0.0118], ["N", 0.1668, 0.1657, 0.0124], ["N", 0.3367, 0.5031, 0.0136], ["N", 0.4977, 0.8313, 0.0125], ["N", 0.5005, 0.3334, 0.0144], ["N", 0.6683, 0.6671, 0.0113], ["N", 0.8345, 0.9993, 0.0126], ["N", 0.6648, 0.1666, 0.0126], ["N", 0.8346, 0.5003, 0.011], ["N", 0.0002, 0.8329, 0.0141], ["N", 0.9953, 0.3292, 0.0127], ["Ga", 0.1669, 0.6668, 0.051], ["Ga", 0.3338, 0.9998, 0.0509], ["Ga", 0.1666, 0.166, 0.0513], ["Ga", 0.3347, 0.5014, 0.0516], ["Ga", 0.4993, 0.8328, 0.0509], ["Ga", 0.5002, 0.3335, 0.0519], ["Ga", 0.6673, 0.667, 0.0507], ["Ga", 0.8337, 0.0001, 0.051], ["Ga", 0.6663, 0.1666, 0.051], ["Ga", 0.8337, 0.5003, 0.0506], ["Ga", 0.9999, 0.8332, 0.0516], ["Ga", 0.9984, 0.3325, 0.0512], ["N", 0.0, 0.5, 0.0635], ["N", 0.1667, 0.8333, 0.0635], ["N", 0.0, 0.0, 0.0635], ["N", 0.1667, 0.3333, 0.0635], ["N", 0.3333, 0.6667, 0.0635], ["N", 0.3333, 0.1667, 0.0635], ["N", 0.5, 0.5, 0.0635], ["N", 0.6667, 0.8333, 0.0635], ["N", 0.5, 0.0, 0.0635], ["N", 0.6667, 0.3333, 0.0635], ["N", 0.8333, 0.6667, 0.0635], ["N", 0.8333, 0.1667, 0.0635], ["Ga", 0.0, 0.5, 0.1019], ["Ga", 0.1667, 0.8333, 0.1019], ["Ga", 0.0, 0.0, 0.1019], ["Ga", 0.1667, 0.3333, 0.1019], ["Ga", 0.3333, 0.6667, 0.1019], ["Ga", 0.3333, 0.1667, 0.1019], ["Ga", 0.5, 0.5, 0.1019], ["Ga", 0.6667, 0.8333, 0.1019], ["Ga", 0.5, 0.0, 0.1019], ["Ga", 0.6667, 0.3333, 0.1019], ["Ga", 0.8333, 0.6667, 0.1019], ["Ga", 0.8333, 0.1667, 0.1019], ["N", 0.1667, 0.6667, 0.1145], ["N", 0.3333, 1.0, 0.1145], ["N", 0.1667, 0.1667, 0.1145], ["N", 0.3333, 0.5, 0.1145], ["N", 0.5, 0.8333, 0.1145], ["N", 0.5, 0.3333, 0.1145], ["N", 0.6667, 0.6667, 0.1145], ["N", 0.8333, 1.0, 0.1145], ["N", 0.6667, 0.1667, 0.1145], ["N", 0.8333, 0.5, 0.1145], ["N", 0.0, 0.8333, 0.1145], ["N", 1.0, 0.3333, 0.1145], ["Ga", 0.1667, 0.6667, 0.1529], ["Ga", 0.3333, 1.0, 0.1529], ["Ga", 0.1667, 0.1667, 0.1529], ["Ga", 0.3333, 0.5, 0.1529], ["Ga", 0.5, 0.8333, 0.1529], ["Ga", 0.5, 0.3333, 0.1529], ["Ga", 0.6667, 0.6667, 0.1529], ["Ga", 0.8333, 1.0, 0.1529], ["Ga", 0.6667, 0.1667, 0.1529], ["Ga", 0.8333, 0.5, 0.1529], ["Ga", 0.0, 0.8333, 0.1529], ["Ga", 1.0, 0.3333, 0.1529], ["N", 0.0, 0.5, 0.1655], ["N", 0.1667, 0.8333, 0.1655], ["N", 0.0, 0.0, 0.1655], ["N", 0.1667, 0.3333, 0.1655], ["N", 0.3333, 0.6667, 0.1655], ["N", 0.3333, 0.1667, 0.1655], ["N", 0.5, 0.5, 0.1655], ["N", 0.6667, 0.8333, 0.1655], ["N", 0.5, 0.0, 0.1655], ["N", 0.6667, 0.3333, 0.1655], ["N", 0.8333, 0.6667, 0.1655], ["N", 0.8333, 0.1667, 0.1655], ["Ga", 0.0, 0.5, 0.2039], ["Ga", 0.1667, 0.8333, 0.2039], ["Ga", 0.0, 0.0, 0.2039], ["Ga", 0.1667, 0.3333, 0.2039], ["Ga", 0.3333, 0.6667, 0.2039], ["Ga", 0.3333, 0.1667, 0.2039], ["Ga", 0.5, 0.5, 0.2039], ["Ga", 0.6667, 0.8333, 0.2039], ["Ga", 0.5, 0.0, 0.2039], ["Ga", 0.6667, 0.3333, 0.2039], ["Ga", 0.8333, 0.6667, 0.2039], ["Ga", 0.8333, 0.1667, 0.2039], ["N", 0.1667, 0.6667, 0.2164], ["N", 0.3333, 1.0, 0.2164], ["N", 0.1667, 0.1667, 0.2164], ["N", 0.3333, 0.5, 0.2164], ["N", 0.5, 0.8333, 0.2164], ["N", 0.5, 0.3333, 0.2164], ["N", 0.6667, 0.6667, 0.2164], ["N", 0.8333, 1.0, 0.2164], ["N", 0.6667, 0.1667, 0.2164], ["N", 0.8333, 0.5, 0.2164], ["N", 0.0, 0.8333, 0.2164], ["N", 1.0, 0.3333, 0.2164], ["H", 0.3333, 1.0, 0.2365], ["H", 0.1667, 0.1667, 0.2365], ["H", 0.3333, 0.5, 0.2365], ["H", 0.5, 0.8333, 0.2365], ["H", 0.6667, 0.6667, 0.2365], ["H", 0.6667, 0.1667, 0.2365], ["H", 0.8333, 0.5, 0.2365], ["H", 0.0, 0.8333, 0.2365], ["H", 1.0, 0.3333, 0.2365], ["O", 0.044, 0.4564, 0.6798], ["P", 0.5313, 0.0899, 0.6127], ["P", 0.724, 0.9285, 0.903], ["O", 0.607, 0.8518, 0.882], ["P", 0.2442, 0.0601, 0.6128], ["O", 0.2528, 0.0749, 0.5826], ["O", 0.8844, 0.985, 0.7292], ["O", 0.8361, 0.0697, 0.8889], ["O", 0.4805, 0.2049, 0.8203], ["O", 0.8619, 0.5161, 0.6938], ["O", 0.017, 0.168, 0.6222], ["P", 0.1961, 0.6608, 0.5973], ["O", 0.0359, 0.4902, 0.9638], ["O", 0.131, 0.0431, 0.7109], ["P", 0.976, 0.9233, 0.7245], ["Mg", 0.5298, 0.3463, 0.7456], ["P", 0.4698, 0.0444, 0.7326], ["O", 0.6794, 0.5183, 0.6265], ["O", 0.0535, 0.5368, 0.5869], ["O", 0.4696, 0.0028, 0.8315], ["O", 0.1794, 0.2982, 0.5853], ["O", 0.004, 0.1093, 0.8495], ["O", 0.3123, 0.6233, 0.6783], ["O", 0.0078, 0.8112, 0.8751], ["O", 0.7184, 0.6246, 0.6727], ["P", 0.4992, 0.3328, 0.9559], ["O", 0.3855, 0.0696, 0.6229], ["O", 0.2989, 0.6362, 0.9628], ["O", 0.5274, 0.1869, 0.7211], ["O", 0.6197, 0.3909, 0.6702], ["O", 0.9205, 0.7861, 0.7122], ["O", 0.1192, 0.6877, 0.684], ["O", 0.5264, 0.5049, 0.7632], ["P", 0.6061, 0.5053, 0.6537], ["O", 0.2558, 0.2915, 0.9215], ["O", 0.187, 0.5753, 0.7231], ["O", 0.6729, 0.161, 0.8016], ["O", 0.463, 0.734, 0.8414], ["O", 0.6494, 0.2045, 0.6257], ["O", 0.5219, 0.656, 0.7999], ["P", 0.6127, 0.8713, 0.6137], ["O", 0.1882, 0.3778, 0.9681], ["O", 0.4991, 0.4652, 0.9652], ["P", 0.9871, 0.5574, 0.6718], ["P", 0.2179, 0.0524, 0.7365], ["O", 0.0089, 0.9709, 0.9647], ["O", 0.1188, 0.9467, 0.6242], ["O", 0.313, 0.1928, 0.7473], ["O", 0.3643, 0.241, 0.8841], ["P", 0.1145, 0.2957, 0.9192], ["O", 0.4977, 0.0648, 0.7644], ["O", 0.7979, 0.6486, 0.5865], ["O", 0.163, 0.4582, 0.9252], ["P", 0.9867, 0.1181, 0.8772], ["O", 0.7733, 0.9804, 0.6222], ["O", 0.2302, 0.9913, 0.9008], ["O", 0.7489, 0.1348, 0.7576], ["P", 0.8966, 0.074, 0.6028], ["O", 0.7546, 0.6877, 0.7834], ["O", 0.6674, 0.734, 0.8431], ["O", 0.7804, 0.1239, 0.9646], ["O", 0.2946, 0.0479, 0.8544], ["P", 0.0651, 0.9099, 0.8962], ["O", 0.658, 0.8596, 0.9645], ["Mg", 0.696, 0.9508, 0.7404], ["P", 0.7196, 0.508, 0.6926], ["O", 0.0025, 0.1951, 0.9356], ["O", 0.6746, 0.385, 0.5863], ["O", 0.6915, 0.2399, 0.8493], ["O", 0.94, 0.9876, 0.5864], ["O", 0.316, 0.6461, 0.5835], ["O", 0.6482, 0.4862, 0.7175], ["O", 0.1405, 0.838, 0.9647], ["P", 0.6586, 0.1818, 0.7704], ["O", 0.6714, 0.3209, 0.7669], ["O", 0.9323, 0.5577, 0.646], ["O", 0.5195, 0.9856, 0.9633], ["O", 0.4843, 0.0931, 0.8905], ["O", 0.3681, 0.1994, 0.9653], ["O", 0.7792, 0.8479, 0.9152], ["P", 0.1775, 0.2832, 0.615], ["O", 0.0784, 0.276, 0.8889], ["O", 0.5204, 0.0857, 0.5826], ["O", 0.4453, 0.4827, 0.8391], ["O", 0.6977, 0.9833, 0.8391], ["P", 0.3588, 0.092, 0.8824], ["O", 0.5211, 0.9497, 0.7236], ["P", 0.6185, 0.844, 0.8499], ["O", 0.454, 0.4999, 0.8972], ["P", 0.6022, 0.164, 0.8275], ["O", 0.5537, 0.7433, 0.6295], ["O", 0.0412, 0.0399, 0.8963], ["O", 0.3004, 0.9691, 0.7318], ["P", 0.1718, 0.4948, 0.9557], ["O", 0.5228, 0.9424, 0.6195], ["P", 0.514, 0.6245, 0.8292], ["P", 0.188, 0.5895, 0.6949], ["O", 0.6142, 0.7658, 0.7564], ["O", 0.6328, 0.3341, 0.9644], ["O", 0.2247, 0.6649, 0.6258], ["P", 0.6704, 0.5135, 0.596], ["O", 0.2066, 0.7986, 0.5862], ["O", 0.2669, 0.2124, 0.6222], ["O", 0.6535, 0.986, 0.9236], ["O", 0.4956, 0.3301, 0.9252], ["Mg", 0.3542, 0.5989, 0.6431], ["P", 0.3553, 0.0482, 0.8251], ["P", 0.6547, 0.9892, 0.9545], ["O", 0.2431, 0.9777, 0.8067], ["P", 0.6147, 0.6524, 0.7729], ["O", 0.8768, 0.7062, 0.9636], ["P", 0.0096, 0.8402, 0.9548], ["P", 0.3994, 0.3571, 0.9051], ["O", 0.2176, 0.4081, 0.6305], ["O", 0.6265, 0.8593, 0.5843], ["O", 0.0163, 0.8411, 0.9245], ["O", 0.5329, 0.5054, 0.5871], ["O", 0.8547, 0.1618, 0.5863], ["O", 0.0771, 0.9476, 0.7512], ["O", 0.4695, 0.4936, 0.6511]]}, "definitions": "The barrier for holes is the channel's valence edge less the insulator's, and that for electrons is the insulator's conduction edge less the channel's. By our own rule, the glass's valence edge passes over one filled level for every 20 anions, which in oxides usually puts it 0.2 to 0.7 eV under the highest, and with nitrogen can put it further. Its conduction edge passes over up to as many empty levels that are spread over fewer than ten atoms.", "notes_on_the_results": {"why_null": "Most of this design's stacks have no gap, so charge can cross their interfaces and pin the line-up. The mean barriers are left null, as are those of each stack with no gap."}, "run_times": ["r²SCAN and HSE06 on the channel's crystal (4 atoms): 11 s on 16 vCPUs (Intel Xeon).", "melt, quench and vibrations of the glass with PET-MAD, 6 runs (111 atoms): 1,354 to 2,381 s each on 4 vCPUs (AMD EPYC, Intel Xeon).", "r²SCAN relaxation of the glass in the DFT code, 6 runs (111 atoms): 363 to 863 s each on 16 vCPUs (AMD EPYC, Intel Xeon).", "levels of the glass in the DFT code, once with HSE06 and twice with dielectric-dependent PBE0, 6 runs (111 atoms): 276 to 502 s each on 16 vCPUs (AMD EPYC, Intel Xeon).", "melt and quench of the insulator on the channel with PET-MAD, 10 runs (288 atoms): 919 to 1,738 s each on 16 vCPUs (AMD EPYC, Intel Xeon).", "r²SCAN relaxation of the stack in the DFT code, 10 runs (378 atoms): 528 to 1,301 s each on 16 vCPUs (AMD EPYC, Intel Xeon)."]}